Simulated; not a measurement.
{"material": "amorphous Sr₀.₆Si₀.₄O₁.₀₂N₀.₂₅ on GaN", "family": "amorphous insulators on GaN and silicon carbide", "design": {"channel": "GaN", "host": "Sr", "guest": "Si", "share": 0.4, "nitrogen": 0.2}, "what": "one cell of amorphous Sr₀.₆Si₀.₄O₁.₀₂N₀.₂₅", "formula": "Sr29N12O49Si19", "method": "Quenched from the melt with the learned potential PET-MAD, which also gave the vibrations, and relaxed with its cell in r²SCAN (our DFT code). The gap with vibrations is from one snapshot, so its difference from the gap at rest is noisy. A gap is at Γ. It passes over one filled level for every 20 anions, and up to as many empty ones that are spread over fewer than ten atoms. The optical permittivity is from r²SCAN in VASP.", "check_against_measurements": {"summary": "Barriers for holes were compared with 18 photoemission values from three groups, mostly of simple oxides on GaN. A change of insulator within one group's values was 0.63 eV off, against 1.03 eV for predicting no change, but among the metal oxides alone it was hardly better than predicting no change. Barriers for electrons failed the same check (1.6 eV off, no better than no change), and oxynitrides, the interface's own dipole and the other properties are unchecked.", "properties": {"barrier for holes": {"bar": "missed, with an error in a change of 0.63 eV, where 0.5 was allowed and predicting no change gives 1.03", "least_change_taken_as_resolved": "0.65 eV"}}, "failed": {"barrier for electrons": "an error in a change of 1.63 eV, against a bar of 0.50 and 1.60 for predicting no change"}}, "known_limit": "Against 12 measured cases on GaN and SiC, ten of this method's conduction edges were within about 0.8 eV, as often high as low. MgO's was about 3 eV too low, and that of an oxide of Al and Ti 1.5 eV too high. So a change in the barrier for electrons between insulators was no better than predicting none.", "caveats": ["By our own rule, a cell is partly crystallised if its cations' strongest Bragg peak is over half a perfect crystal's. Glassy ones have 0.15 to 0.4 of it, and some lie between.", "The hybrid's gaps of these glasses can miss those of real films by about 2 eV either way. Silica's is 9.9 eV against a measured 8.9 (Afanas'ev and Stesmans, 2000), and MgO's barriers on GaN are 2.3 eV for holes and 0.1 for electrons, against a measured 1.2 and 2.8 (Supardan and colleagues, 2019)."], "quench_ps": 13.8, "partly_crystallised": false, "density_g_cm3": 3.854, "optical_permittivity_zz": 3.065, "gap_ev": {"r2scan": 2.809, "hse06": 3.623, "dielectric_dependent_pbe0": 4.945, "dielectric_dependent_pbe0_with_vibrations": 4.872}, "cations": {"Si": {"anions_around": 3.947, "median_bond_angstrom": 1.657}, "Sr": {"anions_around": 6.0, "median_bond_angstrom": 2.584}}, "largest_force_left_ev_angstrom": 0.049, "structure_from_learned_potential": {"lattice_angstrom": [[12.077, 0.0, 0.0], [0.0, 12.077, 0.0], [0.0, 0.0, 12.077]], "sites_fractional": [["Sr", 0.725, 0.6935, 0.7699], ["Si", 0.6106, 0.4881, 0.6346], ["Sr", 0.9857, 0.6826, 0.6895], ["O", 0.8389, 0.8154, 0.6581], ["Si", 0.701, 0.3973, 0.837], ["O", 0.8783, 0.5487, 0.5656], ["Si", 0.6043, 0.7229, 0.2098], ["O", 0.5148, 0.9005, 0.5494], ["O", 0.2839, 0.5343, 0.2246], ["N", 0.9551, 0.4093, 0.7344], ["O", 0.8702, 0.0367, 0.1056], ["Sr", 0.0704, 0.5118, 0.1432], ["O", 0.0891, 0.3387, 0.4753], ["O", 0.4487, 0.4075, 0.1544], ["O", 0.6852, 0.2637, 0.8355], ["O", 0.0226, 0.9054, 0.0161], ["Sr", 0.2059, 0.9208, 0.9195], ["O", 0.088, 0.0952, 0.127], ["Si", 0.4009, 0.9615, 0.5007], ["Sr", 0.3224, 0.7306, 0.2383], ["Si", 0.3541, 0.1519, 0.3793], ["Si", 0.5993, 0.1504, 0.8465], ["N", 0.5485, 0.1133, 0.7234], ["Sr", 0.4838, 0.2104, 0.1565], ["O", 0.8214, 0.3375, 0.5504], ["N", 0.962, 0.822, 0.4644], ["Sr", 0.472, 0.7092, 0.5079], ["Si", 0.735, 0.1938, 0.2892], ["Sr", 0.1942, 0.9744, 0.2574], ["O", 0.9054, 0.5993, 0.8547], ["N", 0.4547, 0.0795, 0.4425], ["Sr", 0.1264, 0.2515, 0.9894], ["N", 0.3264, 0.5225, 0.9897], ["O", 0.8375, 0.501, 0.1504], ["Sr", 0.4019, 0.3679, 0.8565], ["O", 0.814, 0.4074, 0.9156], ["Sr", 0.8463, 0.9522, 0.2815], ["O", 0.6469, 0.1018, 0.2455], ["Sr", 0.963, 0.1841, 0.5029], ["O", 0.1485, 0.7291, 0.3745], ["Sr", 0.9806, 0.987, 0.7542], ["Sr", 0.156, 0.2737, 0.2962], ["O", 0.9788, 0.3675, 0.2495], ["O", 0.1031, 0.0977, 0.6261], ["O", 0.2825, 0.4983, 0.7391], ["N", 0.7574, 0.2938, 0.192], ["Sr", 0.1799, 0.819, 0.5656], ["Sr", 0.4291, 0.468, 0.3544], ["O", 0.6011, 0.4655, 0.8945], ["O", 0.9888, 0.1038, 0.9331], ["O", 0.9509, 0.6461, 0.3158], ["O", 0.3432, 0.7014, 0.6742], ["Si", 0.3246, 0.4593, 0.114], ["Sr", 0.6662, 0.0461, 0.5718], ["O", 0.5687, 0.7794, 0.8455], ["O", 0.5069, 0.4246, 0.6845], ["O", 0.6731, 0.2583, 0.4035], ["O", 0.5116, 0.818, 0.1834], ["O", 0.3296, 0.1236, 0.2499], ["N", 0.2173, 0.8365, 0.1063], ["O", 0.344, 0.5478, 0.5187], ["Sr", 0.7761, 0.6617, 0.4214], ["Si", 0.8555, 0.4405, 0.6431], ["Sr", 0.1495, 0.3519, 0.6587], ["O", 0.6427, 0.6614, 0.0973], ["Si", 0.9305, 0.4662, 0.8629], ["Sr", 0.6384, 0.4673, 0.091], ["Si", 0.8585, 0.8825, 0.5399], ["N", 0.7284, 0.4574, 0.7106], ["O", 0.7169, 0.7877, 0.254], ["O", 0.3597, 0.8699, 0.4053], ["O", 0.8734, 0.0127, 0.5806], ["O", 0.2889, 0.2139, 0.632], ["O", 0.7948, 0.4408, 0.357], ["Si", 0.8484, 0.3955, 0.2318], ["Sr", 0.4561, 0.9175, 0.7419], ["Si", 0.7326, 0.3687, 0.4517], ["Sr", 0.0595, 0.5283, 0.443], ["O", 0.2835, 0.1913, 0.8905], ["N", 0.3957, 0.9849, 0.9248], ["O", 0.6777, 0.0611, 0.9125], ["Sr", 0.5715, 0.9021, 0.9979], ["N", 0.3036, 0.9828, 0.5998], ["O", 0.1015, 0.8301, 0.7611], ["O", 0.2281, 0.3584, 0.1231], ["O", 0.6037, 0.621, 0.6255], ["O", 0.2282, 0.1211, 0.439], ["Si", 0.0819, 0.811, 0.1077], ["Si", 0.0204, 0.7628, 0.3458], ["Si", 0.9916, 0.0347, 0.0521], ["Sr", 0.4715, 0.2501, 0.5837], ["N", 0.011, 0.8422, 0.2284], ["O", 0.151, 0.6055, 0.6086], ["O", 0.7428, 0.8824, 0.4662], ["O", 0.047, 0.6891, 0.0562], ["N", 0.5014, 0.2009, 0.9442], ["O", 0.3748, 0.2841, 0.388], ["Si", 0.2312, 0.1028, 0.5845], ["Si", 0.2832, 0.5846, 0.634], ["O", 0.6312, 0.443, 0.5035], ["O", 0.8417, 0.1401, 0.3496], ["Si", 0.3937, 0.1184, 0.9109], ["Sr", 0.4581, 0.6202, 0.8423], ["Sr", 0.801, 0.1896, 0.0005], ["Sr", 0.1646, 0.6047, 0.8974], ["Sr", 0.5715, 0.9367, 0.3334], ["Sr", 0.8538, 0.6937, 0.1237], ["O", 0.0353, 0.4404, 0.9457], ["O", 0.5573, 0.6452, 0.3134]]}, "structure_after_r2scan": {"lattice_angstrom": [[12.117, 0.123, -0.03], [0.123, 12.103, -0.159], [-0.03, -0.159, 11.835]], "sites_fractional": [["Sr", 0.727, 0.6945, 0.7377], ["Si", 0.5966, 0.4794, 0.6399], ["Sr", 0.9876, 0.6802, 0.6791], ["O", 0.8472, 0.8275, 0.6577], ["Si", 0.698, 0.4025, 0.8467], ["O", 0.8418, 0.5648, 0.574], ["Si", 0.6042, 0.7188, 0.1945], ["O", 0.5257, 0.8989, 0.5506], ["O", 0.2841, 0.5126, 0.2605], ["N", 0.9528, 0.4266, 0.724], ["O", 0.863, 0.0356, 0.1018], ["Sr", 0.0516, 0.5127, 0.1466], ["O", 0.0929, 0.3527, 0.4607], ["O", 0.4403, 0.3825, 0.1676], ["O", 0.6717, 0.2719, 0.8531], ["O", 0.0135, 0.9, 0.0116], ["Sr", 0.2004, 0.9338, 0.9167], ["O", 0.0854, 0.0843, 0.1255], ["Si", 0.4119, 0.965, 0.5068], ["Sr", 0.3303, 0.7071, 0.2072], ["Si", 0.3602, 0.148, 0.3824], ["Si", 0.5861, 0.1607, 0.8566], ["N", 0.5881, 0.0901, 0.7349], ["Sr", 0.4925, 0.187, 0.1315], ["O", 0.8193, 0.3408, 0.5509], ["N", 0.9675, 0.8084, 0.4635], ["Sr", 0.4756, 0.7096, 0.5005], ["Si", 0.7302, 0.1918, 0.2859], ["Sr", 0.211, 0.9579, 0.2545], ["O", 0.8862, 0.6063, 0.8556], ["N", 0.4641, 0.0821, 0.45], ["Sr", 0.106, 0.252, 0.9914], ["N", 0.3424, 0.5472, 0.0346], ["O", 0.8242, 0.5061, 0.1586], ["Sr", 0.4049, 0.4072, 0.8683], ["O", 0.8195, 0.4082, 0.9132], ["Sr", 0.8507, 0.9482, 0.2783], ["O", 0.6478, 0.0932, 0.2465], ["Sr", 0.9669, 0.1882, 0.4989], ["O", 0.1736, 0.7519, 0.3742], ["Sr", 0.9713, 0.9795, 0.7477], ["Sr", 0.1608, 0.2692, 0.2908], ["O", 0.9671, 0.3455, 0.2101], ["O", 0.0993, 0.0579, 0.605], ["O", 0.2948, 0.5329, 0.7593], ["N", 0.7414, 0.2925, 0.1869], ["Sr", 0.1852, 0.8389, 0.5754], ["Sr", 0.4449, 0.4424, 0.3789], ["O", 0.6004, 0.4722, 0.9116], ["O", 0.9796, 0.0991, 0.9301], ["O", 0.0011, 0.6327, 0.3169], ["O", 0.3461, 0.7283, 0.6659], ["Si", 0.3232, 0.453, 0.1358], ["Sr", 0.6733, 0.0526, 0.5571], ["O", 0.6073, 0.7941, 0.8624], ["O", 0.5021, 0.3995, 0.6784], ["O", 0.6686, 0.2598, 0.4009], ["O", 0.5081, 0.8139, 0.1767], ["O", 0.3434, 0.117, 0.2487], ["N", 0.2096, 0.8089, 0.0815], ["O", 0.3472, 0.5517, 0.5277], ["Sr", 0.8109, 0.6464, 0.3838], ["Si", 0.842, 0.4502, 0.642], ["Sr", 0.1487, 0.3871, 0.6481], ["O", 0.6216, 0.653, 0.0745], ["Si", 0.9288, 0.4759, 0.8582], ["Sr", 0.6169, 0.4643, 0.12], ["Si", 0.8624, 0.8785, 0.5306], ["N", 0.7171, 0.454, 0.716], ["O", 0.7211, 0.7818, 0.2209], ["O", 0.3699, 0.8782, 0.4056], ["O", 0.8751, 0.0124, 0.5598], ["O", 0.249, 0.2159, 0.6422], ["O", 0.7988, 0.431, 0.3553], ["Si", 0.8401, 0.388, 0.2223], ["Sr", 0.4789, 0.9096, 0.7495], ["Si", 0.7297, 0.3687, 0.451], ["Sr", 0.156, 0.5447, 0.4198], ["O", 0.24, 0.1427, 0.8996], ["N", 0.4065, 0.9845, 0.936], ["O", 0.6328, 0.1094, 0.9761], ["Sr", 0.5931, 0.9225, 0.0143], ["N", 0.3219, 0.9973, 0.6134], ["O", 0.1005, 0.8278, 0.7652], ["O", 0.2215, 0.3647, 0.1135], ["O", 0.5714, 0.6102, 0.6459], ["O", 0.2332, 0.1097, 0.4365], ["Si", 0.0723, 0.8049, 0.1012], ["Si", 0.0405, 0.7623, 0.3455], ["Si", 0.9853, 0.0303, 0.0498], ["Sr", 0.4465, 0.2144, 0.6312], ["N", 0.0219, 0.844, 0.2313], ["O", 0.1608, 0.6132, 0.6132], ["O", 0.748, 0.8711, 0.4536], ["O", 0.0241, 0.6858, 0.0548], ["N", 0.4551, 0.2148, 0.8928], ["O", 0.3597, 0.2796, 0.4044], ["Si", 0.224, 0.0968, 0.5836], ["Si", 0.2937, 0.6065, 0.6454], ["O", 0.63, 0.4489, 0.5021], ["O", 0.8415, 0.1446, 0.3449], ["Si", 0.3682, 0.1109, 0.9054], ["Sr", 0.4918, 0.6521, 0.9164], ["Sr", 0.8037, 0.1986, 0.0025], ["Sr", 0.1777, 0.6344, 0.9209], ["Sr", 0.5727, 0.9305, 0.3323], ["Sr", 0.8268, 0.6768, 0.0487], ["O", 0.0362, 0.4552, 0.9387], ["O", 0.5685, 0.6358, 0.2958]]}, "run_times": ["r²SCAN and HSE06 on the channel's crystal in our DFT code (4 atoms): 11 s on 16 vCPUs (Intel Xeon).", "melt, quench and vibrations of the glass with PET-MAD, 6 runs (109 atoms): 2,587 to 2,991 s each on 4 vCPUs (AMD EPYC).", "r²SCAN relaxation of the glass in our DFT code, 6 runs (109 atoms): 108 to 742 s each on 16 vCPUs (AMD EPYC, Intel Xeon).", "levels of the glass in our DFT code, once with HSE06 and twice with dielectric-dependent PBE0, 6 runs (109 atoms): 178 to 311 s each on 16 vCPUs (AMD EPYC).", "melt and quench of the insulator on the channel with PET-MAD, 10 runs (290 atoms): 871 to 2,170 s each on 16 vCPUs (AMD EPYC, Intel Xeon).", "r²SCAN relaxation of the stack in our DFT code, 10 runs (380 atoms): 400 to 1,351 s each on 16 vCPUs (AMD EPYC, Intel Xeon)."]}